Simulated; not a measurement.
{"formula": "HgVBr3", "space_group": "P-1", "property": "magnetic ground state among collinear orders", "method": {"name": "r²SCAN+U+rVV10 (U = 1 eV on V)", "program": "dft", "known_error": "On oxides and halides with a U in our tests, it told rightly whether a magnet has a net moment or is an antiferromagnet in 158 of 184, missed measured ordered moments by 0.3 μB on average, and gave an order to 10 of 11 that really have none. Its competing phases and elements may have used any of our builds. Put on one zero, their energies agreed within 0.13 meV per atom in nine of ten, but about one magnetic run in fifty ended in another state."}, "notes": ["The moments are spins alone, and a site's is that within a sphere whose radius is about 0.4 of its atom's shortest bond.", "A label such as Br3 counts that element's sites, in the structure's order.", "The values with spin–orbit coupling rest on a further run, with no atom moved and the spins started along c. All the others leave it out.", "The polarisation is averaged over about 0.1 eV.", "Moments that are too large can reverse the polarisation's sign, as they do in iron.", "With a U, an order of the d orbitals can distort a crystal far more than it really does."], "caution": "Some of these results are doubtful; see the notes after them.", "values": {"magnetic_order": "ferromagnetic", "kind_of_order_is_decided_in_this_method": false, "net_moment_μB_per_formula_unit": 2.02, "magnetisation_T": 0.15, "site_moments_μB": {"V": 1.89, "Br3": -0.04, "Br1": -0.03, "Br2": -0.04}, "spin_polarisation_at_fermi_level_percent": 70, "with_spin_orbit": {"sizes_of_spin_moments_μB": {"V": 1.89}, "net_spin_moment_μB_per_formula_unit": 2.03}, "without_it_on_the_same_k_points": {"sizes_of_spin_moments_μB": {"V": 1.89}, "net_spin_moment_μB_per_formula_unit": 2.03}, "list_of_orders": [{"order": "parallel spins", "energy_meV_per_magnetic_atom": 0}, {"order": "spins opposed in none of the V–V pairs at 3.66 Å, none at 3.72 Å and all at 8.97 Å", "energy_meV_per_magnetic_atom": 0.5}, {"order": "spins opposed in none of the V–V pairs at 3.66 Å, all at 3.72 Å and none at 8.97 Å", "energy_meV_per_magnetic_atom": 2.2}, {"order": "spins opposed in none of the V–V pairs at 3.66 Å, all at 3.72 Å and all at 8.97 Å", "energy_meV_per_magnetic_atom": 2.3}, {"order": "spins opposed in all of the V–V pairs at 3.66 Å, all at 3.72 Å and none at 8.97 Å", "energy_meV_per_magnetic_atom": 16.1}]}, "structure": {"cell": {"a": 6.337, "b": 6.349, "c": 9.579, "alpha": 89.29, "beta": 71.5, "gamma": 61.11}, "sites": [["Hg", "2i", 0.1752, 0.1516, 0.4918], ["V", "2i", 0.1699, 0.6705, 0.0005], ["Br", "2i", 0.0423, 0.4013, 0.1655], ["Br", "2i", 0.2546, 0.9487, 0.8359], ["Br", "2i", 0.3948, 0.696, 0.1657]], "relaxed_in": "r²SCAN+U+rVV10 (U = 1 eV on V)", "starting_structure": "a calculated one from the Alexandria database"}, "ground_state": {"method": "r²SCAN+U+rVV10", "program": "dft", "energy_above_hull_meV_per_atom": 169}, "notes_on_the_results": {"notes": ["By their coarse meshes of k-points, the list's energies can be several meV off.", "The crystal's relaxation began in space group R-3 with 10 atoms in the primitive cell, and didn't keep that symmetry.", "The magnetic order is undecided, since the lowest states are too close to rank with confidence. One of them has opposed spins and no net moment, and the values are for another.", "This is the lowest state found from 23 collinear starts. The list's distances and energies, per V, are from rougher runs with fewer k-points, on the structure relaxed from parallel spins. With the full k-points, and relaxed only where that promised a gain, the best other state lies 0.4 meV per V higher. The list leaves out further states, from +7.0 up.", "The electrons with a U may settle in several states, and this is the lowest that a search found in this cell. The orbitals with a U have less symmetry than the starting structure, and the atoms were free to follow. A run that starts from free atoms' orbitals, with high parallel spins, ends instead in another metallic state. That lies 35 meV per atom above the lowest state that a search of the orbitals finds, with both on a starting guess that a learned potential had relaxed and DFT hadn't.", "It isn't a half-metal: the minority spin has a gap of 1.20 eV, but the Fermi level lies 0.11 eV below it.", "The crystal comes out as a metal with its U, which suits insulators: a U favours moments, and an order of charges or orbitals that would open a gap can be missed."]}}